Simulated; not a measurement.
{"formula": "Ba3Am2O7", "space_group": "I4/mmm", "property": "band gap", "method": {"name": "HSE06, without phonons or spin–orbit coupling", "program": "our DFT code", "known_error": "We have no test on such magnets, and in our tests on four magnetic dioxides of actinides HSE06 missed the measured gap by 0.3 eV on average."}, "notes": ["With americium this gap may depend on the code: in our one test, of its diiodide, VASP's was 0.4 eV narrower than our DFT code's.", "HSE06 with spin–orbit coupling isn't set up here for magnets.", "Spin–orbit coupling, which is left out, splits a partly filled f shell, and may change this gap markedly.", "Coordinates of k are in the reciprocal axes of the conventional cell.", "The remaining notes are on the crystal's structure and ground state.", "Nearly all the compounds of Am from which the hull is built are copies of like elements' compounds, so a missing competing phase is likelier than usual.", "A partly filled 5f shell has several states in r²SCAN, and a calculation can end in one that is up to 0.1 eV per atom above the lowest, with another gap and another ranking of the magnetic orders. In our tests against measurement, r²SCAN bound trivalent americium too weakly, by about 0.8 eV for each Am atom, and tetravalent by 0.4. So it can make americium divalent where it really isn't.", "r²SCAN can give a metal moments that are too large, or that the real one lacks, and can choose the wrong order."], "caution": "Some of these results are doubtful; see the notes after them.", "values": {"band_gap_eV": 0.67, "gap_type": "indirect", "valence_top_at": "Γ", "conduction_bottom_at": "zone-boundary point k = (0.5, 0.5, 0)", "least_direct_gap_eV": 1.84, "least_direct_gap_at": "zone-boundary point k = (0, 0, 1)", "band_gap_with_spin_orbit_eV": null}, "structure": {"cell": {"a": 4.407, "c": 22.052}, "sites": [["Ba", "2a", 0, 0, 0], ["Ba", "4e", 0, 0, 0.1862], ["Am", "4e", 0, 0, 0.4005], ["O", "2b", 0, 0, 0.5], ["O", "4e", 0, 0, 0.3014], ["O", "8g", 0, 0.5, 0.0982]], "relaxed_in": "r²SCAN", "starting_structure": "a guess, made by putting other elements into another crystal's structure, with its cell estimated from like compounds, by learned potentials and a fit to DFT's volumes"}, "ground_state": {"method": "r²SCAN", "program": "our DFT code", "energy_above_hull_meV_per_atom": 14, "band_gap_eV": 0.0, "band_gap_with_spin_orbit_eV": 0.0, "magnetic_order": "antiferromagnetic"}, "notes_on_the_results": {"notes": ["HSE06's state is the lower of two that were found with the d or f orbitals filled differently, by 25 meV per atom.", "The structure was relaxed as a metal's, since r²SCAN leaves it no gap.", "The remaining notes are on the crystal's structure and ground state.", "The ground state's moments on americium are the spins alone, without the orbital moments that spin–orbit coupling brings. The real moments on americium, and their order, may be quite different, or they may vanish.", "r²SCAN puts the filled 5f levels of americium too high and the empty ones too low, which can close a gap. Such salts are usually insulators, so the real crystal may well have a gap."]}, "run_times": {"this_property": ["Our DFT code, HSE06 single point with band energies, 2 runs (12 atoms, 72 k-points, bands at 2 k-points, spin-polarised): 3.1 to 4.1 min each on 16 vCPUs (Intel Xeon).", "Our DFT code, PBEsol+U single point, 4 runs (12 atoms, 25 k-points, spin-polarised): 20 to 29 s each on 4 vCPUs (Intel Xeon), summing to 1.7 min.", "Our DFT code, PBEsol+U search for the lowest filling of the orbitals (12 atoms, 25 k-points, spin-polarised, light settings): 2.3 min on 4 vCPUs (Intel Xeon).", "Together these used 2.2 vCPU-hours."]}}